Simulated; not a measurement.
{"formula": "Zn12Bi", "space_group": "I4/mmm", "property": "optical response and colour of a metal", "method": {"name": "r²SCAN", "program": "dft", "known_error": "In our tests on 21 metals, its reflectance near 633 nm missed the measured one by 4 percentage points in the median, but by 19 to 28 in copper, TiN and AuAl₂, and in an earlier test by 38 in VN."}, "notes": ["The spectrum is that of independent particles, without local fields or spin–orbit coupling. The free electrons' damping isn't calculated, but taken as 0.1 eV. The transitions between bands are smeared by 0.1 eV, and their lifetimes, which would smooth peaks and dips, are left out.", "A reflectance is a flat surface's at normal incidence, and the colour is that of its mirror reflection in daylight. They and ε are means over polarisations. The film is free-standing and has that mean ε, and the sunlight is AM1.5G. The sphere is far smaller than the wavelength, and a value for a range is a mean over photon energy.", "The lowest plasmon is taken as the first energy at which ε₁ rises through zero with an ε₂ under 2, or under 5 if that zero is sharp. The strongest peak of energy loss can lie far higher. Over 8 eV ε₁ often grazes zero, so the plasmon can be many eV wide, and another zero could have counted. Its energy hasn't been tested against measurement."], "values": {"unscreened_plasma_energy_of_free_electrons_eV": 6.83, "least_unscreened_plasma_energy_over_polarisations_eV": 6.71, "polarisation_of_plasmon_and_onset": "none, as they are those of the mean ε", "lowest_plasmon_eV": 12.12, "interband_onset_eV": null, "reflectance_percent": {"450 nm": 85, "550 nm": 85, "633 nm": 84, "650 nm": 84}, "permittivity_at_633_nm": {"ε1": -40, "ε2": 28}, "interband_ε2": {"0.5 eV": 247, "0.75 eV": 172, "1 eV": 101, "1.25 eV": 61, "1.5 eV": 46, "2 eV": 27, "3 eV": 8.5, "5 eV": 1.8}, "plasmonic_quality_−ε1/ε2_at_633_nm": 1.4, "colour_CIELAB": {"L*": 94, "a*": 0, "b*": 0, "C*": 0}, "sunlight_absorbed_by_an_opaque_piece_percent": 14, "daylight_through_a_10_nm_film_percent": 10, "width_of_hyperbolic_range_eV": 0.0, "absorption_of_a_small_sphere_in_water_um2_per_um3": {"400 to 700 nm": 4.7, "700 to 1350 nm": 1.2}, "mean_interband_ε2_from_800_to_2500_nm": 115}, "structure": {"cell": {"a": 8.927, "c": 5.167}, "sites": [["Zn", "8f", 0.25, 0.25, 0.25], ["Zn", "8i", 0.3551, 0, 0], ["Zn", "8j", 0.2695, 0.5, 0], ["Bi", "2a", 0, 0, 0]], "relaxed_in": "r²SCAN", "starting_structure": "a calculated one from the Alexandria database"}, "ground_state": {"method": "r²SCAN", "program": "dft", "energy_above_hull_meV_per_atom": 95, "magnetic_order": "none"}, "notes_on_the_results": {"notes": ["The free electrons' plasma energy is 6.83 eV (6.7 across c and 7.1 along c). With the transitions between bands, the lowest plasmon lies at 12.12 eV, where the mean ε₁ rises through zero and ε₂, with the free electrons' part, is 0.71.", "The mean ε₂ of the transitions between bands is already over 1 at 0.3 eV, the lowest energy that is looked at, so no onset is given. A clear window, in which it stays under 1 just above the plasmon, is looked for only where the plasmon lies under 5 eV.", "The absorption of a small sphere of it in water has no strong, clear peak between 0.5 and 5 eV, but rises to 56 μm² per μm³ by 5 eV. The sphere's plasmon needs ε₁ near −3.5 and a small ε₂."]}, "run_times": {"this_property": ["r²SCAN single point with independent-particle optics (13 atoms, 320 k-points, 80-point k-mesh for the optics, 145 bands, k·p interpolation between the k-points): 3.5 min on 4 vCPUs (Intel Xeon)."]}}